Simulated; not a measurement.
{"formula": "CaCu3Ga5", "space_group": "Cmcm", "property": "plasma frequency and Fermi velocity", "method": {"name": "r²SCAN", "program": "The DFT code and BoltzTraP2 26.3.1", "known_error": "In our tests on 28 metals, its plasma frequencies missed the measured ones by 13% in the median and were mostly too high, most of all in the magnets Fe and FeSn, at 1.7 and 2.6 times the measured."}, "notes": ["BoltzTraP2 interpolated the bands from 816 irreducible k-points. The sums over the Fermi surface are at 300 K, without spin–orbit coupling. The plasma frequency is Drude's, unscreened. All electrons are taken to have one mean free path λ, which isn't calculated. Correlations that make electrons heavier are left out."], "values": {"plasma_frequency_eV": 4.53, "rms_fermi_velocity_1e5_m_per_s": 6.92, "resistivity_times_mean_free_path_1e-16_ohm_m2": 17.7, "lowest_plasma_frequency_eV": 4.03, "highest_plasma_frequency_eV": 5.09, "resistivity_times_mean_free_path_along_best_axis_1e-16_ohm_m2": 14.3, "resistivity_times_mean_free_path_along_worst_axis_1e-16_ohm_m2": 21.2}, "structure": {"cell": {"a": 3.935, "b": 12.31, "c": 12.693}, "sites": [["Ca", "4c", 0, 0.1561, 0.25], ["Cu", "4c", 0, 0.8677, 0.25], ["Cu", "8f", 0, 0.3905, 0.5419], ["Ga", "4a", 0, 0, 0], ["Ga", "8f", 0, 0.2007, 0.57], ["Ga", "8f", 0, 0.4459, 0.1524]], "relaxed_in": "r²SCAN", "starting_structure": "a calculated one from the Alexandria database"}, "ground_state": {"method": "r²SCAN", "program": "dft", "energy_above_hull_meV_per_atom": 89, "magnetic_order": "none"}, "notes_on_the_results": {"notes": ["The plasma frequency is 5.09 eV along a, 4.41 along b and 4.03 along c, with a root mean square of 4.53. On their own k-mesh, these sums have 0.28 states per eV and atom at the Fermi level.", "The resistivity times λ is 14.3 × 10⁻¹⁶ Ω m² along a, 19.3 along b and 21.2 along c, with a harmonic mean of 17.7."]}, "run_times": {"this_property": ["r²SCAN single point with band energies, 7 runs (18 atoms, 180 k-points): from 12 s (bands at 54 k-points) to 47 s (bands at 816 k-points) on 16 vCPUs (AMD EPYC), summing to 3.8 min.", "BoltzTraP2, band interpolation and Boltzmann transport, 4 runs (18 atoms): from 6 s (8 bands, 54 irreducible k-points) to 9 s (9 bands, 147 irreducible k-points) on 4 vCPUs (AMD EPYC), summing to 31 s.", "Together these used 63 vCPU-minutes."]}}